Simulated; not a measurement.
{"formula": "Fe2(TeO3)Cl2", "space_group": "P2_1/m", "property": "effective masses", "method": {"name": "r²SCAN+U+rVV10 without spin–orbit coupling or phonons, as the bare bands' conductivity masses, averaged over each edge's carriers at 300 K", "program": "The DFT code and BoltzTraP2 26.3.1"}, "notes": ["The layers lie in the ab plane.", "A carrier's mass is the harmonic mean over directions.", "The distance to the next band is the least at one k-point, among the states within 0.1 eV of the edge.", "Spin–orbit coupling on its heavy atoms can change the masses markedly.", "The moments are held in their order, which a real crystal may have lost at 300 K. Another order, even of nearly the same energy, can halve or double a heavy mass.", "These masses can depend strongly on the U, and with the same U two codes differed by a quarter in one of our tests. Real carriers in such a crystal may hop as small polarons, which are left out.", "The remaining notes are on the crystal's structure and ground state.", "In our tests on oxides, the gap in r²SCAN with a U missed measured ones by 0.5 eV on average, and was about as often too wide as too narrow.", "r²SCAN+U+rVV10 can choose the wrong magnetic order, or give one to a crystal that really has none."], "caution": "Some of these results are doubtful; see the notes after them.", "values": {"electron_mass_mₑ": 2.0, "electron_masses_by_direction_mₑ": {"at 3° from a": 1.4, "along b": 2.5, "at 3° from the normal to the ab plane": 2.7}, "electron_mass_within_layers_mₑ": 1.8, "electron_density_of_states_mass_mₑ": 1.9, "effective_density_of_conduction_states_at_300_K_per_cm3": 6.6e+19, "distance_to_the_next_conduction_band_of_its_spin_eV": 0.29, "hole_mass_mₑ": 8.5, "hole_masses_by_direction_mₑ": {"along [101]": 3.8, "at 20° from a": 15, "along b": 41}, "hole_mass_within_layers_mₑ": 18, "hole_density_of_states_mass_mₑ": 11, "effective_density_of_valence_states_at_300_K_per_cm3": 9.2e+20, "distance_to_the_next_valence_band_of_its_spin_eV": 0.0}, "structure": {"cell": {"a": 5.141, "b": 6.732, "c": 8.122, "beta": 105.84}, "sites": [["Fe", "2a", 0, 0, 0], ["Fe", "2e", 0.2677, 0.25, 0.7886], ["O", "2e", 0.2695, 0.25, 0.0784], ["O", "4f", 0.2447, 0.5406, 0.8417], ["Te", "2e", 0.6047, 0.25, 0.2567], ["Cl", "2e", 0.1644, 0.25, 0.4853], ["Cl", "2e", 0.7492, 0.25, 0.7822]], "relaxed_in": "r²SCAN+U+rVV10 (U = 2.5 eV on Fe)", "starting_structure": "a guess, made by putting other elements into another crystal's structure, and relaxing or resizing it with learned potentials"}, "ground_state": {"method": "r²SCAN+U+rVV10", "program": "dft", "energy_above_hull_meV_per_atom": 5, "magnetic_order": "antiferromagnetic"}, "notes_on_the_results": {"notes": ["The magnetic cell is twice as large as the crystal's primitive cell. That folds the bands, so the next band can be the same one, brought from another wavevector."], "on_the_method": {"known_error": "We have no test on magnets or on bands as narrow as its holes', whose masses depend strongly on the functional and the U, and whose real carriers often hop as small polarons."}}, "run_times": {"this_property": ["r²SCAN+U+rVV10 single point with band energies, 6 runs (32 atoms, 72 k-points, spin-polarised): from 31 s (bands at 1 k-point) to 5.5 min (bands at 320 k-points) on 16 vCPUs, summing to 13 min.", "BoltzTraP2, band interpolation and Boltzmann transport (32 atoms, 16 bands, 374 irreducible k-points): 5 s on 4 vCPUs (Intel Xeon).", "Together these used 3.6 vCPU-hours."]}}